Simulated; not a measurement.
{"formula": "Ca2AgBiS4", "space_group": "Fmm2", "property": "dielectric response", "method": {"name": "r²SCAN perturbation theory, at 0 K", "program": "dft", "known_error": "In our tests of r²SCAN on salts of Pb or Bi, without spin–orbit coupling, the static permittivity was typically 17% from the measured one and up to 68% (12 crystals), and no electronic permittivity under 10 was compared with a measurement."}, "notes": ["r²SCAN can greatly overstate the polar distortion of a salt of Pb or Bi, and the frequencies and the static permittivity may then be well off.", "The indices and the reflectance, at normal incidence, hold well below the gap and above the vibrations, and the polarisability is by Clausius and Mossotti's relation. A single permittivity is a mean over directions, and the single index and the reflectance follow from the mean electronic permittivity. The principal indices are listed lowest first, and the birefringence is their spread.", "Tensors have x along a and y in the plane of a and b, and a Born tensor is that of the atom at its site's listed position, with a row for each direction of the field. An element's sites are numbered in the structure's order.", "The listed frequencies are harmonic, at Γ and transverse, with each degenerate set given once. Stability away from Γ wasn't calculated.", "The static permittivity is for a cell that keeps its shape, so it leaves out any part from a piezoelectric strain.", "The remaining notes are on the crystal's structure and ground state.", "The ground state's two gaps alone don't show whether spin–orbit coupling has inverted the bands.", "r²SCAN puts Cu's and Ag's filled d levels too high, so such a compound's gap is typically 0.6 to 1.1 eV too narrow, and can close.", "With spin–orbit coupling a gap in r²SCAN is usually too narrow, unless the bands are inverted, so it needn't be nearer the real one than the gap without."], "caution": "Some of these results are doubtful; see the notes after them.", "values": {"static_permittivity": 45.6, "electronic_permittivity": 9.13, "ionic_permittivity": 36.5, "refractive_index": 3.02, "principal_refractive_indices": [2.853, 3.035, 3.171], "birefringence": 0.318, "reflectance_below_the_gap": 0.253, "electronic_polarisability_Å3_per_formula_unit": 32.1, "static_permittivity_tensor": [[40.3, 0, 0], [0, 70.8, 0], [0, 0, 25.9]], "electronic_permittivity_tensor": [[10.1, 0, 0], [0, 8.14, 0], [0, 0, 9.21]], "born_charges_e": [{"site": "Ag", "mean": 1.65, "tensor": [[1.82, 0, 0], [0, 1.7, 0], [0, 0, 1.44]]}, {"site": "Ca", "mean": 2.26, "tensor": [[2.26, -0.29, 0], [-0.01, 2.25, 0], [0, 0, 2.29]]}, {"site": "Bi", "mean": 5.54, "tensor": [[5.99, 0, 0], [0, 5.42, 0], [0, 0, 5.22]]}, {"site": "S1", "mean": -2.61, "tensor": [[-2.11, 0, 0], [0, -3.59, 0.08], [0, 0.25, -2.12]]}, {"site": "S2", "mean": -3.25, "tensor": [[-4.05, 0, -2.23], [0, -2.22, 0], [-1.84, 0, -3.5]]}], "infrared_active_frequencies_cm-1": [25, 44, 46, 75, 79, 106, 135, 143, 154, 164, 166, 179, 185, 219, 241, 241, 242, 256], "permittivity_that_each_adds": [15.7, 0.61, 1.61, 1.22, 0.17, 1.71, 5.65, 2.88, 0.19, 0.3, 2.95, 0.5, 0.85, 0.22, 0.34, 0.8, 0.82, 0.01], "other_optical_frequencies_cm-1": [153, 220, 256], "highest_polar_longitudinal_frequency_cm-1": 302}, "structure": {"cell": {"a": 8.003, "b": 11.466, "c": 8.03}, "sites": [["Ag", "4a", 0, 0, 0], ["Ca", "8b", 0.25, 0.25, 0.2178], ["Bi", "4a", 0, 0, 0.4846], ["S", "8c", 0, 0.2459, 0.4687], ["S", "8d", 0.2394, 0, 0.7117]], "relaxed_in": "r²SCAN", "starting_structure": "a calculated one from the Alexandria database"}, "ground_state": {"method": "r²SCAN", "program": "dft", "energy_above_hull_meV_per_atom": 13, "magnetic_order": "none"}, "notes_on_the_results": {"notes": ["The least direct gap is only 0.94 eV in r²SCAN, whose gaps are usually too narrow, and spin–orbit coupling is left out, so the electronic permittivity and the figures that follow from it may be far off.", "Of the 36.5 that the ions add to the mean permittivity, 15.7 comes from the vibration at 25 cm⁻¹ (kinetic energy 77% Ag and 14% S), 5.65 from that at 135 cm⁻¹ (86% S) and 2.95 from that at 166 cm⁻¹ (64% S and 35% Ca). The polar vibrations' mean frequency, weighted by what each adds and taken over inverse squares, is 37 cm⁻¹.", "The lowest optical vibration's kinetic energy is 77% Ag and 14% S, and the highest one's 70% S and 30% Ca.", "Spin–orbit coupling more than halves the gap in r²SCAN, so these values, which leave it out, may be far off."]}, "run_times": {"this_property": ["r²SCAN DFPT Γ-point phonons, permittivity and Born charges with their ground state (8 atoms, 128 k-points, 9×9×9 k-mesh for the density and further k-points of its own for the field's response): 2.1 min on 16 vCPUs (AMD EPYC).", "r²SCAN DFPT Γ-point phonons with their ground state (8 atoms, 432 k-points): 50 s on 16 vCPUs (AMD EPYC).", "Together these used 47 vCPU-minutes."]}}